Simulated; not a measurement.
{"formula": "CeHf3O8", "space_group": "P1", "property": "core-level binding energy in X-ray photoemission", "of": {"line": "Hf 4f7/2"}, "method": {"name": "HSE06 without the valence electrons' spin–orbit coupling, with a core electron taken out of one atom in a supercell of 48 atoms, and the valence electrons relaxed (ΔSCF)", "program": "dft", "known_error": "In our tests without moments, this calculation in HSE06 put 15 measured lines of elements past Ti too low by 0.4 to 2.8 eV, so only differences between one element's crystals should be set against measurements."}, "notes": ["The hole leaves the supercell charged. The DFT code adds 0.47 eV for its periodic images, with the electrons' permittivity of 5.2 to 5.5 that it gives in r²SCAN.", "Counted from the valence band's top, an energy tells as much of that top as of the atom's charge, and a spectrum that is counted from the Fermi level would lie higher.", "The sites of Hf are numbered as the structure lists them, and a value without a site is the mean over its atoms.", "The energies are the calculation's own, with no measured line to set their scale. In the supercell, the DFT code's search for a lower state of the electrons was off. Satellites, vibrations and surfaces are left out.", "The remaining notes are on the crystal's structure and ground state.", "The gap in r²SCAN is typically 20 to 30% too narrow, by our tests.", "With spin–orbit coupling a gap in r²SCAN is usually too narrow, so it needn't be nearer the real one than the gap without."], "values": {"binding_energy_from_the_valence_band_top_eV": 13.61, "binding_energy_from_the_valence_band_top_by_site_eV": {"Hf1": 13.62, "Hf2": 13.57, "Hf3": 13.63}, "counted_from": "the valence band's top"}, "structure": {"cell": {"a": 5.154, "b": 5.175, "c": 5.311, "alpha": 91.42, "beta": 90.39, "gamma": 91.58}, "sites": [["Ce", "1a", 0, 0, 0], ["Hf", "1a", 0.0246, 0.5139, 0.4563], ["Hf", "1a", 0.4815, 0.5132, 0.9538], ["Hf", "1a", 0.4838, 0.0194, 0.513], ["O", "1a", 0.2192, 0.2694, 0.705], ["O", "1a", 0.244, 0.7559, 0.74], ["O", "1a", 0.2951, 0.7592, 0.2535], ["O", "1a", 0.2996, 0.2706, 0.2233], ["O", "1a", 0.6626, 0.1782, 0.8456], ["O", "1a", 0.7218, 0.6904, 0.6495], ["O", "1a", 0.8116, 0.6293, 0.1434], ["O", "1a", 0.8166, 0.1615, 0.365]], "relaxed_in": "r²SCAN", "starting_structure": "an ordered model of a disordered alloy, made by putting other elements into a structure from the Materials Project or the Crystallography Open Database and relaxing it with the learned potential PET-OMat"}, "ground_state": {"method": "r²SCAN", "program": "dft", "energy_above_hull_meV_per_atom": 56, "magnetic_order": "none"}, "notes_on_the_results": {"notes": ["The same calculation in plain r²SCAN gives a mean of 14.86 eV. Part of that difference is the core's own, and alike in all of the element's crystals."]}, "run_times": {"this_property": ["HSE06 single point (12 atoms, 32 k-points): 62 s on 16 vCPUs (AMD EPYC).", "r²SCAN DFPT permittivity and Born charges with their ground state (12 atoms, 128 k-points, 128-point k-mesh for the field's response in a reduced basis): 2.4 min on 16 vCPUs (AMD EPYC).", "pydefect, image-charge correction: 2 s on 4 vCPUs (Intel Xeon).", "HSE06 ΔSCF core-level binding energy from a ground state and a spin-polarised core-hole run, 3 runs (48 atoms, 8 k-points): 25 to 32 min each on 16 vCPUs (AMD EPYC), summing to 84 min.", "r²SCAN single point (12 atoms, 32 k-points): 12 s on 4 vCPUs (AMD EPYC).", "r²SCAN ΔSCF core-level binding energy from a ground state and a spin-polarised core-hole run, 3 runs (48 atoms, 8 k-points): 64 to 74 s each on 16 vCPUs (AMD EPYC), summing to 3.5 min.", "Together these used 24 vCPU-hours."]}}